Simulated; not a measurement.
{"formula": "RbBe2VF8", "space_group": "R-3", "property": "magnetic ground state among collinear orders", "method": {"name": "r²SCAN+U (U = 1 eV on V)", "program": "dft", "known_error": "On oxides and halides with a U in our tests, it told rightly whether a magnet has a net moment or is an antiferromagnet in 158 of 184, missed measured ordered moments by 0.3 μB on average, and gave an order to 10 of 11 that really have none. Its competing phases and elements may have used any of our builds. Put on one zero, their energies agreed within 0.13 meV per atom in nine of ten, but about one magnetic run in fifty ended in another state."}, "notes": ["The moments are spins alone, and a site's is that within a sphere whose radius is about 0.4 of its atom's shortest bond.", "In our tests on five chlorides and bromides, the gap in r²SCAN with a U was up to 1.5 eV too narrow. We have tested no fluoride, whose gap may be several eV too narrow."], "caution": "Some of these results are doubtful; see the notes after them.", "values": {"magnetic_order": "ferromagnetic", "kind_of_order_is_decided_in_this_method": false, "net_moment_μB_per_formula_unit": 2.0, "magnetisation_T": 0.14, "site_moments_μB": {"V": 1.55}, "list_of_orders": [{"order": "parallel spins", "energy_meV_per_magnetic_atom": 0}, {"order": "spins opposed in none of the V–V pairs at 4.82 Å and all at 8.58 Å", "energy_meV_per_magnetic_atom": 0.0}, {"order": "spins opposed in 2/3 of the V–V pairs at 4.82 Å and 1/3 at 8.58 Å", "energy_meV_per_magnetic_atom": 0.1}, {"order": "spins opposed in 2/3 of the V–V pairs at 4.82 Å and 2/3 at 8.58 Å", "energy_meV_per_magnetic_atom": 0.1}]}, "structure": {"cell": {"a": 4.819, "c": 24.337}, "sites": [["Rb", "3a", 0, 0, 0], ["Be", "6c", 0, 0, 0.2374], ["V", "3b", 0, 0, 0.5], ["F", "6c", 0, 0, 0.2982], ["F", "18f", 0.0136, 0.3807, 0.8804]], "relaxed_in": "r²SCAN+U (U = 1 eV on V)", "starting_structure": "a calculated one from the Alexandria database"}, "ground_state": {"method": "r²SCAN+U", "program": "dft", "energy_above_hull_meV_per_atom": 8}, "notes_on_the_results": {"notes": ["By their coarse meshes of k-points, the list's energies can be several meV off.", "The lowest orders that were compared lie within 1 meV per magnetic atom of each other, so in this method the crystal would order only below about 10 K, if at all, unless other pairs of spins couple more strongly.", "The magnetic order is undecided, since the lowest states are too close to rank with confidence. One of them has opposed spins and no net moment, and the values are for another.", "This is the lowest state found from five collinear starts. The list's distances and energies, per V, are from rougher runs with fewer k-points, on the structure relaxed from parallel spins. With the full k-points, and relaxed only where that promised a gain, the best other state lies within 0.1 meV per V of it. The list leaves out the state without moments, which lies at +2295.", "The electrons with a U may settle in several states, and this is the lowest that a search found in this cell."]}}